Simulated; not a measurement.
{"formula": "C11H8N4O7", "space_group": "P-1", "property": "spin–orbit splittings at the band edges", "method": {"name": "r²SCAN with spin–orbit coupling", "program": "dft", "known_error": "In our tests on 11 semiconductors with no atom heavier than tellurium, r²SCAN's split-off energies were typically 5% under the measured ones (in Carrier and Wei, arXiv:cond-mat/0403409), while its gaps are usually too narrow, and its spin splittings have had only one test against measurement (Sakano et al., arXiv:1205.3005)."}, "notes": ["The bands, and so the gap, were made self-consistent with spin–orbit coupling, with no atom moved.", "The crystal has an inversion, which with time reversal keeps every level twofold, so no band's spins are split.", "Coordinates of k are in the reciprocal axes of the conventional cell.", "The remaining notes are on the crystal's structure and ground state.", "In a crystal of molecules, the gap in r²SCAN+rVV10 was typically 35 to 45% narrower than by G₀W₀ in our tests."], "caution": "The crystal's structure or ground state is in some doubt; see the notes after the results.", "values": {"r²SCAN_gap_without_the_coupling_eV": 2.05, "r²SCAN_gap_with_the_coupling_eV": 2.05, "valence_top_at": "near k = (0.5, −0.25, 0.17)", "conduction_bottom_at": "zone-boundary point k = (0, 0.5, −0.5)", "valence_spin_splitting_meV": 0, "valence_spin_splitting_coefficient_α_eV_Å": 0, "conduction_spin_splitting_meV": 0, "conduction_spin_splitting_coefficient_α_eV_Å": 0}, "structure": {"cell": {"a": 6.71, "b": 8.948, "c": 10.059, "alpha": 89.94, "beta": 80.42, "gamma": 87.72}, "sites": [["C", "2i", 0.0044, 0.1543, 0.2484], ["C", "2i", 0.0399, 0.2532, 0.1405], ["C", "2i", 0.0883, 0.0096, 0.2389], ["C", "2i", 0.1505, 0.2023, 0.0212], ["C", "2i", 0.2043, 0.961, 0.1201], ["C", "2i", 0.2404, 0.0515, 0.9985], ["C", "2i", 0.2844, 0.3573, 0.4885], ["C", "2i", 0.33, 0.2044, 0.486], ["C", "2i", 0.3376, 0.4418, 0.3727], ["C", "2i", 0.4287, 0.1393, 0.3678], ["C", "2i", 0.4382, 0.372, 0.2571], ["H", "2i", 0.0232, 0.6332, 0.8508], ["H", "2i", 0.0679, 0.9363, 0.3252], ["H", "2i", 0.2076, 0.4099, 0.5806], ["H", "2i", 0.2873, 0.1366, 0.5742], ["H", "2i", 0.3031, 0.5607, 0.372], ["H", "2i", 0.467, 0.021, 0.3548], ["H", "2i", 0.4437, 0.8307, 0.8276], ["H", "2i", 0.487, 0.4293, 0.1633], ["O", "2i", 0.1576, 0.8881, 0.5367], ["O", "2i", 0.1675, 0.6623, 0.6149], ["O", "2i", 0.169, 0.2656, 0.7978], ["O", "2i", 0.2081, 0.4394, 0.9405], ["O", "2i", 0.3233, 0.7625, 0.2325], ["O", "2i", 0.3444, 0.0109, 0.8897], ["O", "2i", 0.3566, 0.7461, 0.0156], ["N", "2i", 0.114, 0.7957, 0.627], ["N", "2i", 0.1789, 0.3094, 0.9118], ["N", "2i", 0.3003, 0.814, 0.1228], ["N", "2i", 0.4814, 0.2241, 0.2584]], "relaxed_in": "r²SCAN+rVV10", "starting_structure": "a measured one from the Crystallography Open Database"}, "ground_state": {"method": "r²SCAN+rVV10", "program": "dft", "energy_above_hull_meV_per_atom": 529, "magnetic_order": "none"}, "notes_on_the_results": {"notes": ["Without the coupling, neither edge is a threefold level that lies clear of the other bands, so no split-off energy is given.", "The remaining notes are on the crystal's structure and ground state.", "Its volume ends 8% smaller and its cell's a ends 7% shorter than in the measured structure from which it began. The calculation leaves out thermal and zero-point expansion."]}, "run_times": {"this_property": ["r²SCAN single point, 2 runs (60 atoms): 10 s (18 k-points) and 42 s (72 k-points) on 16 vCPUs (Intel Xeon).", "r²SCAN single point with band energies, 2 runs (60 atoms, 18 k-points): 39 s (bands at 67 k-points) and 56 s (bands at 95 k-points) on 16 vCPUs (Intel Xeon).", "r²SCAN+SOC single point with band energies (60 atoms, 18 k-points, with a search for the band edges over many further k-points): 59 s on 16 vCPUs (Intel Xeon).", "Together these used 55 vCPU-minutes."]}}